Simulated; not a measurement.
{"formula": "ZrTiAs", "space_group": "I4/mmm", "property": "surface energy and work function", "of": {"face": "(1 0 3)", "terminations": ["Ti, with As at 0.34 Å beneath it as cut", "As, with Zr at 1.05 Å beneath it as cut"]}, "method": {"name": "r²SCAN on a slab", "program": "dft", "known_error": "In our r²SCAN tests, work functions were 0.2 eV too low on average and up to 0.7 (37 faces of 16 crystals), and five elements' mean surface energies within 21% of measurement; compounds' are untested."}, "notes": ["The surface stress is rough: in our test on one face of a metal, it went from 0.8 to 1.9 N/m with the mesh and the thickness.", "The cut breaks 17.0 Zr–As (2.77 to 2.85 Å), 11.3 Zr–Ti (3.27 Å), 11.3 Zr–Zr (3.40 to 3.78 Å), 5.7 Ti–As (2.69 Å) and 5.7 Ti–Ti (2.67 Å) bonds per nm², for the two new faces together.", "The slab's two sides differ, so its energy and stress are their means, and any pair of numbers is in the order of the terminations.", "The slab is bare and stoichiometric. A learned potential (PET-OMat) chose its cut and starting positions, from which r²SCAN relaxed it, with its middle held. A reconstruction may have been missed, and no other thickness was tried."], "structure": {"cell": {"a": 3.778, "c": 14.875}, "sites": [["Zr", "4e", 0, 0, 0.1791], ["Ti", "4c", 0, 0.5, 0], ["As", "4e", 0, 0, 0.3709]], "relaxed_in": "r²SCAN", "starting_structure": "a measured one from the Crystallography Open Database", "slab": {"atoms": 30, "thickness_A": 15.0, "surface_cell": {"a": 3.78, "b": 9.54, "gamma": 101.4}}}, "values": {"mean_surface_energy_J_per_m2": 2.06, "work_function_eV": [3.7, 4.25], "mean_tensile_surface_stress_averaged_over_directions_N_per_m": 2.4, "outer_atoms_move_out_from_slab_middle_A": [{"Ti": -0.12}, {"As": -0.07}]}, "ground_state": {"method": "r²SCAN", "program": "dft", "energy_above_hull_meV_per_atom": 0, "magnetic_order": "none"}, "notes_on_the_results": {"notes": ["Another cut of this face gives 2.05 J/m²."]}, "run_times": {"this_property": ["The learned potential PET-OMat, first guess at the structure, which DFT may not use (6 atoms): 7 s on 4 vCPUs (Intel Xeon).", "The learned potential PET-OMat, screening and relaxations of candidate slabs, 3 runs (at most 112 atoms): from 38 s (1 face) to 2.3 min (12 faces) on 16 vCPUs (AMD EPYC), summing to 3.6 min.", "r²SCAN relaxation in a fixed cell, 6 runs (cell with vacuum): from 9 s (12 atoms, 100 k-points, 4 steps) to 2.5 min (48 atoms, 30 k-points, 5 steps) on 16 vCPUs, summing to 8.8 min.", "r²SCAN single point, 4 runs: from 37 s (12 atoms, 225 k-points, cell with vacuum) to 2.7 min (6 atoms, 1,980 k-points) on 4 vCPUs (AMD EPYC), summing to 5.3 min.", "r²SCAN single point, 7 runs: from 27 s (12 atoms, 1,080 k-points) to 2.7 min (48 atoms, 60 k-points, cell with vacuum) on 16 vCPUs (AMD EPYC), summing to 11 min.", "Together these used 6.6 vCPU-hours.", "These runs were for 6 cuts of its faces together."]}}